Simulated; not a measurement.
{"series": "Zr(MeCp)2(CH3)* → Zr(MeCp)2* + CH3* (MeCp is methylcyclopentadienyl, C6H7), on the clean faces of conductors", "what_changes": "the face", "about": "These values are gathered from the members' own records, and the series may have further members that aren't given here. A pair of members is compared in the methods that have both. The methods disagree on it if two put it in opposite orders, each by more than any stated margin, and it's otherwise too close to tell if one is within that margin. Signs are counted likewise. A percentage is null where the mean size is within the margin. Agreement between methods doesn't show that they're right.", "quantities": [{"quantity": "the reaction's energy, in eV", "methods_and_checks": ["Plane-wave PAW DFT. rev-vdW-DF2 made the structures and vibrations, from starts that learned potentials proposed, and r²SCAN+rVV10, optB88-vdW and RPBE are single points on those structures. optB88-vdW is close kin to rev-vdW-DF2, so their agreement shows little, and RPBE has no dispersion, so it binds large fragments too weakly. A star marks what is adsorbed. Each fragment is alone in its cell on a clean face, where a film that grows is crowded and rough. Energies are electronic, with no zero-point energy unless they say so. Against 9 binding energies of H, O and small molecules on Ru, Rh and Ir, derived from measurements, the mean absolute error was 0.33 eV (29% of the mean size) in rev-vdW-DF2, 0.49 (43%) in r²SCAN+rVV10, 0.33 (29%) in optB88-vdW and 0.29 (25%) in RPBE. In rev-vdW-DF2, all of them were too strong. RPBE's error is mostly that of NH₃ and two alkanes, which it binds too weakly or not at all. In rev-vdW-DF2, 7 differences between them of over 0.2 eV (0.61 on average) were 25% off, and 100% had the right sign. So rev-vdW-DF2 missed our pass mark (0.2 eV and 25%, with differences under 50% off and 85% right in sign). Trends between faces are barely tested. No measured case had a halogen, a precursor or a large ligand, or was on Mo or a compound. In all 26 whole reactions that were checked against tabulated enthalpies (of metal halides, carbonyls and RuO₄), all four methods put the way from the gaseous precursor to the film too far uphill, by a mean 1.6 to 1.9 eV a molecule (47% to 57% of the mean size). Their spread doesn't show this error, and how it's shared among the steps is unknown."], "members": [{"member": "D0₂₃-ZrAl₃(110)", "rev-vdW-DF2": -0.04, "r²SCAN+rVV10": -0.06, "optB88-vdW": 0.02, "RPBE": 0.02}, {"member": "ZrSi₂(021)", "rev-vdW-DF2": -1.17, "r²SCAN+rVV10": -1.22, "optB88-vdW": -1.15, "RPBE": -1.24}], "agreement": {"margin": 0.05, "all methods but RPBE": {"on_each_member's_sign": {"agree": 1, "disagree": 0, "too_close_to_tell": 1}, "on_each_pair's_order": {"agree": 1, "disagree": 0}}, "all methods": {"on_each_member's_sign": {"agree": 1, "disagree": 0, "too_close_to_tell": 1}, "on_each_pair's_order": {"agree": 1, "disagree": 0}}, "r²SCAN+rVV10 against rev-vdW-DF2": {"on_each_member's_sign": {"agree": 1, "disagree": 0, "too_close_to_tell": 1}, "on_each_pair's_order": {"agree": 1, "disagree": 0}, "mean_difference": -0.035, "mean_absolute_difference_as_percent_of_the_mean_size": 5.8, "mean_absolute_difference_in_changes_between_members_as_percent_of_their_mean_size": 2.7}, "optB88-vdW against rev-vdW-DF2": {"on_each_member's_sign": {"agree": 1, "disagree": 0, "too_close_to_tell": 1}, "on_each_pair's_order": {"agree": 1, "disagree": 0}, "mean_difference": 0.04, "mean_absolute_difference_as_percent_of_the_mean_size": 6.6, "mean_absolute_difference_in_changes_between_members_as_percent_of_their_mean_size": 3.5}, "RPBE against rev-vdW-DF2": {"on_each_member's_sign": {"agree": 1, "disagree": 0, "too_close_to_tell": 1}, "on_each_pair's_order": {"agree": 1, "disagree": 0}, "mean_difference": -0.005, "mean_absolute_difference_as_percent_of_the_mean_size": 10.7, "mean_absolute_difference_in_changes_between_members_as_percent_of_their_mean_size": 11.5}}}, {"quantity": "the barrier, as the rise from the reactants to the highest of them, the top and the products, in eV", "methods_and_checks": ["Plane-wave PAW DFT. rev-vdW-DF2 made the structures and vibrations, from starts that learned potentials proposed, and r²SCAN+rVV10, optB88-vdW and RPBE are single points on those structures. optB88-vdW is close kin to rev-vdW-DF2, so their agreement shows little, and RPBE has no dispersion, so it binds large fragments too weakly. A star marks what is adsorbed. Each fragment is alone in its cell on a clean face, where a film that grows is crowded and rough. Energies are electronic, with no zero-point energy unless they say so. Against 15 barriers of small molecules on Ru, Rh, Ir and NiAl, derived from measurements (three are those of functionals that match molecular beams, one of them RPBE), the mean absolute error was 0.41 eV (46% of the mean size) in rev-vdW-DF2, 0.50 (55%) in r²SCAN+rVV10, 0.35 (39%) in optB88-vdW and 0.16 (18%) in RPBE. On average rev-vdW-DF2 put the 7 from the gas 0.56 eV (77%) too low, the 5 splittings on the surface 0.29 eV (31%) too low and the 3 recombinations 0.28 eV (22%) too high. In rev-vdW-DF2, 29 differences between them of over 0.2 eV (0.87 on average) were 58% off, and 86% had the right sign. So rev-vdW-DF2 missed our pass mark (0.2 eV and 25%, with differences under 50% off and 85% right in sign). RPBE met it. Trends between faces are barely tested. No measured case had a halogen, a precursor or a large ligand, or was on Mo or a silicide. In all 26 whole reactions that were checked against tabulated enthalpies (of metal halides, carbonyls and RuO₄), all four methods put the way from the gaseous precursor to the film too far uphill, by a mean 1.6 to 1.9 eV a molecule (47% to 57% of the mean size). Their spread doesn't show this error, and how it's shared among the steps is unknown."], "members": [{"member": "D0₂₃-ZrAl₃(110)", "r²SCAN+rVV10": 0.72, "optB88-vdW": 0.62, "RPBE": 0.6}, {"member": "ZrSi₂(021)", "rev-vdW-DF2": 0.49, "r²SCAN+rVV10": 0.57, "optB88-vdW": 0.46, "RPBE": 0.43}]}]}